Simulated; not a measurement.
{"formula": "CaAu6In", "space_group": "Pm-3", "property": "Mössbauer parameters", "of": {"nucleus": "197Au"}, "method": {"name": "r²SCAN", "program": "dft", "known_error": "Those of linear gold(I) were 11 to 38% too small, and those of square-planar gold(III) up to 1.9 mm/s off, most of all where the measured one is near zero."}, "notes": ["Spin–orbit coupling is left out, which can move the gradients at and beside Au and In. In our tests it moved some heavy elements' by next to nothing, and Bi's in Bi₂Se₃ by over half."], "values": {"sites": {"Au": {"isomer_shift_mm_per_s": null, "quadrupole_splitting_mm_per_s": -2.93, "Vzz_1e21_V_per_m2": -26.8, "asymmetry": 0.44, "Vzz_axis": "along ⟨100⟩ (towards a neighbouring Au)"}}}, "structure": {"cell": {"a": 5.389}, "sites": [["Ca", "1a", 0, 0, 0], ["Au", "6f", 0.2511, 0, 0.5], ["In", "1b", 0.5, 0.5, 0.5]], "relaxed_in": "r²SCAN", "starting_structure": "a calculated one from the Alexandria database"}, "ground_state": {"method": "r²SCAN", "program": "dft", "energy_above_hull_meV_per_atom": 93, "magnetic_order": "none"}, "notes_on_the_results": {"notes": ["The parameters are for atoms at rest. Velocities are for the γ ray of 77.3 keV. The splitting has the sign of eQVzz, for the ground level's tabulated quadrupole moment Q of +547 mb (Stone, IAEA, INDC(NDS)-0833, 2021).", "At Au the isomer shift comes out as +2.22 mm/s.", "By Löwdin's projections in the DFT code, Au's d orbitals hold 9.72 electrons, and dxy + dx²−y² − (dxz + dyz)/2 − dz² is +0.04, with z along the axis of Vzz. These counts move charge from anions to cations, so they compare only between sites with like neighbours, and to about 0.03 electron. A positive imbalance makes Vzz more positive, but uneven p orbitals, which aren't counted, often outweigh it.", "The isomer shift is against a source in Pt, from the density at the nucleus by a straight line that is fitted to the measured shifts of 12 sites. It misses those by nearly a fifth of their range, so the shift isn't given as a value."]}, "run_times": {"this_property": ["r²SCAN single point with electric field gradients (8 atoms, 2,662 k-points): 55 s on 4 vCPUs (Intel Xeon).", "r²SCAN single point with electric field gradients on a coarser k-mesh as a check (8 atoms, 1,372 k-points): 68 s on 4 vCPUs (Intel Xeon).", "r²SCAN single point (8 atoms, 9×9×9 k-mesh): 12 s on 4 vCPUs (Intel Xeon).", "Together these used 9.0 vCPU-minutes."]}}